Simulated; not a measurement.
{"formula": "Ti6PtIn", "space_group": "Pm-3", "property": "electron–phonon coupling and superconductivity", "method": {"name": "An attempt at harmonic phonons and their coupling to the electrons by linear response in r²SCAN, without spin–orbit coupling, and then at the isotropic Eliashberg equations, with an assumed μ* of 0.13, the conventional value (arXiv:cond-mat/9604124), which we take at the phonons' root mean square energy", "program": "dft", "known_error": "In our tests on 39 superconductors it gave 0.3 to 5.5 times the measured transition temperature, and typically 1.3 times, on 20 its λ was typically 1.5 times the value inferred from experiment, and a few metals that hardly superconduct, or don't, got transitions of up to 12 K."}, "notes": ["Spin–orbit coupling is left out, which may matter with Pt."], "caution": "Some of these results are doubtful; see the notes after them.", "structure": {"cell": {"a": 5.128}, "sites": [["Ti", "6f", 0.2389, 0, 0.5], ["Pt", "1a", 0, 0, 0], ["In", "1b", 0.5, 0.5, 0.5]], "relaxed_in": "r²SCAN", "starting_structure": "a calculated one from the Open Quantum Materials Database"}, "values": {"electron_phonon_coupling_lambda": null, "superconducting_temperature_K": null}, "ground_state": {"method": "r²SCAN", "program": "dft", "energy_above_hull_meV_per_atom": 31, "magnetic_order": "antiferromagnetic", "kind_of_order_is_decided_in_this_method": false}, "notes_on_the_results": {"notes": ["No value is given. The ground state has moments, which a run in PBEsol didn't keep, and this calculation is of the crystal without them.", "The run's numbers follow all the same. They may be far off.", "The DFT code relaxed the crystal again in r²SCAN, where its volume is 0.4% smaller. Linear response gave its harmonic phonons and their coupling to the electrons, on a mesh that stands for a supercell 15 Å wide. The electrons' smearing of 0.4 eV, with which the phonons were calculated, can hide a weak charge-density wave. For the sums over the Fermi surface, the phonons and their coupling were interpolated onto a much denser mesh.", "Coupling: λ = 0.45, with 0.80 states per eV per atom at r²SCAN's Fermi level. The density of states is averaged over much less than 0.1 eV, and a mean over that range differs from it. The phonons that couple have a logarithmic mean of 17.6 meV and a root mean square of 20.6 meV, so λ⟨ω²⟩ = 189 meV². That product goes inversely as the mass of the atoms that move, so it weighs light atoms most, and compares the strength of scattering only between crystals of like masses. The highest phonon is 37.7 meV.", "Phonons under 17.6 meV give half of λ. By wavevector, the 43% of the zone that couples most strongly gives half. The three lowest of the 24 branches give 21%. By the atoms that move, Ti gives 0.31, Pt gives 0.08 and In gives 0.05.", "Transition: the isotropic Eliashberg equations give 0.71 K with an assumed repulsion of μ* = 0.13 at the phonons' root mean square energy, 1.4 K with 0.10 and 0.30 K with 0.16. McMillan's formula gives 0.82 K, and Allen and Dynes's 0.83 K.", "The anisotropic equations, which let the gap vary over the Fermi surface as it can in a clean crystal, and follow the density of states away from the Fermi level, give 0.73 K. At a quarter of that temperature, the middle 90% of the states at the Fermi level have gaps of 0.079 to 0.145 meV, a spread of 64% of their mean. With a transition under 1 K, that spread is unsure, and isn't among the values.", "The coupling makes the electrons 1 + λ = 1.45 times as heavy, and with that their heat capacity over the temperature is γ = 21.74 mJ/(mol K²) per formula unit. The bands alone give a plasma energy of E = 2.7 eV and a Fermi speed of v = 0.24 × 10⁶ m/s, in the mean over directions. Without defects, the London penetration depth is then ħc√(1 + λ)/E = 88 nm. Mitrović's fit gives a superconducting gap of Δ = 0.109 meV for the isotropic transition, and so a coherence length of ħv/(πΔ(1 + λ)) = 324 nm.", "With an eighth of the points on the mesh for the Fermi surface, λ comes out within 1%, and the transition within 0.1 K. The full mesh's density of states is within 3% of the converged one. The phonons' own mesh wasn't refined. The phonons were calculated directly at none of the wavevectors that would double the primitive cell, so an instability there could be missed.", "The remaining notes are on the crystal's structure and ground state.", "The magnetic order is undecided, since the lowest states are too close to rank with confidence. DFT often gives a metal weak moments that the real one lacks, so this one's may not be real."]}, "run_times": {"this_property": ["r²SCAN single point, 2 runs (8 atoms): 6 s (5×5×5 k-mesh) and 15 s (686 k-points) on 4 vCPUs (Intel Xeon).", "r²SCAN relaxation (8 atoms, 250 k-points, 4 steps): 11 s on 4 vCPUs (Intel Xeon).", "r²SCAN DFPT electron–phonon coupling with its ground state, Boltzmann resistivity and Eliashberg equations (8 atoms, 6×6×6 k-mesh, 3×3×3 q-mesh, 16×16×16 fine k- and q-mesh): 5.5 min on 60 vCPUs (Intel Xeon).", "Together these used 5.6 vCPU-hours."]}}